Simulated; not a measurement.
{"formula": "NaWF5", "space_group": "C2/c", "property": "relaxed structure and formation energy", "method": {"name": "r²SCAN+U (U = 3 eV on W)", "program": "dft", "known_error": "On oxides and halides with a U in our tests, it missed measured formation enthalpies by 0.03 eV per atom and volumes by 1% on average. Its competing phases and elements may have used any of our builds. Put on one zero, their energies agreed within 0.13 meV per atom in nine of ten, but about one magnetic run in fifty ended in another state."}, "notes": ["The values with spin–orbit coupling rest on a further run, with no atom moved and the spins started along c. All the others leave it out.", "The hull is built from a list of measured and predicted phases of these elements, in the same method. Most of those were relaxed by a learned potential and then loosely by DFT, which in a few left the potential's cell as it was.", "The energies of the metals with a U, and of O₂, F₂ and Cl₂, each have a shift that is fitted to measured formation enthalpies.", "In our tests on fluorides of Cr and Co, the method favoured the metal's higher valence by about 0.2 eV per metal atom, which bears on the energy above the hull.", "A label such as F1 counts that element's sites, in the structure's order.", "The formation energy is relative to bcc Na, W's fitted energy and F₂'s fitted energy.", "Our list of phases has no other structure of this formula, so none was compared.", "The formation energy isn't corrected for spin–orbit coupling.", "The gap in r²SCAN+U may be too narrow, but a U on Mo or W can also open a gap in a crystal that is really a metal.", "The magnetic orders were compared without spin–orbit coupling, which is strong on W, and can change which is lowest.", "r²SCAN+U can choose the wrong magnetic order, or give one to a crystal that really has none."], "caution": "Some of these results are doubtful; see the notes after them.", "values": {"formation_energy_eV_per_atom": -2.831, "energy_above_hull_meV_per_atom": 2, "band_gap_eV": 2.74, "gap_is_direct": false, "least_direct_gap_eV": 2.76, "density_g_per_cm3": 4.65, "volume_Å3_per_atom": 15.41, "magnetic_order": "antiferromagnetic", "kind_of_order_is_decided_in_this_method": true, "net_moment_μB_per_formula_unit": 0.0, "band_gap_with_spin_orbit_eV": 2.67, "dimensions_of_bonding": 3, "is_polar": false, "nearest_neighbours_Å": {"W–F": 1.93, "Na–F": 2.22}, "neighbours": {"Na": "7 F at 2.22 to 2.60 Å [distorted NaF₇ pentagonal bipyramid]", "W": "6 F (2 at 1.93, 2 at 1.94 and 2 at 2.07 Å) [WF₆ octahedron, angles 80 to 100°]", "F1": "2 W at 2.07 Å (141° apart) and 1 Na at 2.45 Å", "F2": "1 W at 1.94 Å and 2 Na at 2.29 and 2.60 Å", "F3": "1 W at 1.93 Å and 1 Na at 2.22 Å"}, "shortest_distances_of_other_pairs_Å": {"Na–W": 3.7, "W–W": 3.9, "Na–Na": 3.92}, "lowest_mixture_of_other_formulas": [{"formula": "NaWF6", "space_group": "Immm", "share_of_atoms": 0.762, "formation_energy_eV_per_atom": -2.898, "structure_is_by_analogy": true}, {"formula": "Na2WF6", "space_group": "P4_2/mnm", "share_of_atoms": 0.214, "formation_energy_eV_per_atom": -2.916, "structure_is_from": "OQMD"}, {"formula": "W", "share_of_atoms": 0.024}], "energy_above_that_mixture_meV_per_atom": 2}, "structure": {"cell": {"a": 9.174, "b": 6.667, "c": 7.809, "beta": 115.39}, "sites": [["Na", "4e", 0, 0.471, 0.25], ["W", "4a", 0, 0, 0], ["F", "4e", 0, 0.1034, 0.25], ["F", "8f", 0.0173, 0.2864, 0.9661], ["F", "8f", 0.2321, 0.0241, 0.6231]], "relaxed_in": "r²SCAN+U (U = 3 eV on W)", "before_relaxation": {"source": "a calculated one from the Alexandria database", "space_group": "C2/c", "cell": {"a": 9.352, "b": 6.833, "c": 8.067, "beta": 115.65}, "sites": [["Na", "4e", 0, 0.4772, 0.25], ["W", "4a", 0, 0, 0], ["F", "4e", 0, 0.0882, 0.25], ["F", "8f", 0.0179, 0.2855, 0.9663], ["F", "8f", 0.2333, 0.0249, 0.6222]]}}, "notes_on_the_results": {"notes": ["DFT reaches this structure both by itself and after a learned potential has taken the relaxation's first steps. No distortion of lower symmetry was looked for, except any that an order of spins or orbitals brings, so the crystal may be unstable against one.", "Through its 7 F, Na shares edges with 2 Na and 2 W, and corners with 4 W. Through its 6 F, W shares edges with 2 Na, and corners with 4 Na and 2 W (W–F–W 141°).", "The lowest calculated mixture of competing phases rests on the fitted energy of W, with which that metal's compounds are usually off by 0.1 eV for each of its atoms, and seldom by over 0.3. Alloys and other metal-rich compounds of W are left out in r²SCAN+U, and one of them might lower the mixture.", "In rougher runs, whose k-points may differ, another magnetic order lies only 3.0 meV per W above the one that is given, and has a gap in r²SCAN+U that is about 0.4 eV narrower.", "Occupations of the d shells' natural orbitals, out of 1 for each spin, with U = 3 eV on W: W, majority 0.98 × 2, 0.30, 0.23, 0.22 and minority 0.27, 0.22, 0.18, 0.14, 0.12.", "The electrons with a U may settle in several states, and this is the lowest that a search found in this cell.", "The band gap is indirect, from the zone-boundary point k = (0.5, 0.5, −0.5) to the zone-boundary point k = (0.5, 0.5, 0). The least direct gap lies at the zone-boundary point k = (0.5, 0.5, 0). Here k is in the reciprocal axes of the conventional cell."]}, "run_times": {"relaxation_and_ground_state": ["The learned potential PET-MAD, first guess at the structure, which DFT may not use (14 atoms): 11 s on 4 vCPUs (AMD EPYC).", "r²SCAN+U single point, 13 runs (14 atoms): from 12 s (48 k-points, light settings) to 26 s (192 k-points) on 4 vCPUs (Intel Xeon), summing to 4.1 min.", "r²SCAN+U single point, 9 runs (spin-polarised): from 8 s (28 atoms, 24 k-points, light settings) to 27 s (14 atoms, 196 k-points) on 16 vCPUs (Intel Xeon), summing to 2.4 min.", "r²SCAN+U search for the lowest filling of the orbitals, 3 runs (14 atoms, spin-polarised, light settings): from 15 s to 2.7 min (both of those: 12 k-points) on 4 vCPUs (Intel Xeon), summing to 5.6 min.", "r²SCAN+U relaxation, 3 runs (14 atoms): from 7 s (48 k-points, 10 steps) to 16 s (48 k-points, spin-polarised, 9 steps) on 16 vCPUs (Intel Xeon), summing to 37 s.", "r²SCAN+U single point with band energies, 3 runs (14 atoms, spin-polarised): from 8 s (32 k-points, bands at 20 k-points) to 16 s (196 k-points, bands at 173 k-points) on 16 vCPUs, summing to 37 s.", "r²SCAN+U+SOC single point with band energies (14 atoms, 32 k-points, bands at 20 k-points): 26 s on 16 vCPUs (Intel Xeon).", "Together these used 1.7 vCPU-hours."]}}